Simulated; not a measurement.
{"formula": "Sr2MgAg16", "space_group": "R3m", "property": "orbital make-up of the electronic states", "method": {"name": "r²SCAN, with Löwdin's projections of the states", "program": "our DFT code", "known_error": "In our tests on 61 crystals, our DFT code and VASP agreed within 0.05 eV on a centre and 1 point on a share nine times in ten, but another choice of orbitals often changes a share by 10 to 60% of itself, and typically moves a centre by 0.1 eV, or by 0.3 for an early metal's d and 0.7 for a metal's p."}, "notes": ["Our DFT code projects the states on free atoms' orbitals, made orthogonal by Löwdin's method, and our own script averages over energy, so counts and shares are approximate.", "A shell's centre is the mean energy of the middle 80% of its filled states, over all its element's atoms, and its marks are the means around their 10% and 90% points. Its count includes its share of the bonds, so a formally empty shell has one too.", "Energies are from the Fermi level, and states are counted down to −12 eV. A shell may have gaps between its marks, so its centre is a mean and needn't be a level. Weight in a distant band can pull a mark far out, and the centre too.", "Densities of states are of both spins, and are converged to about 5%, except beside narrow peaks and in dips. Those at the Fermi level are averaged over about 0.1 eV, so beside a steep edge they take in its tail.", "The empty d shell of Sr is projected on for the shares, and not for the counts.", "The d shell of Sr is wide enough to take in part of the neighbours' states, so its weight at the Fermi level can be too high."], "caution": "Some of these results are doubtful; see the notes after them.", "values": {"filled_shells": {"Ag 4d": {"electrons_per_atom": 9.9, "centre_eV": -4.89, "lower_mark_eV": -6.1, "upper_mark_eV": -3.7}}, "states_at_the_fermi_level_per_eV_per_atom": 0.33, "mean_states_per_eV_per_atom_in_ranges_from_the_fermi_level": {"−1.5 to 0 eV": 0.27, "−0.3 to 0 eV": 0.27, "0 to 0.3 eV": 0.35, "0 to 1.5 eV": 0.39}, "shares_at_the_fermi_level_percent": {"Sr 4d": 16, "Ag 4d": 10, "the rest": 74}, "states_at_the_fermi_level_per_eV_per_atom_of_its_element": {"Sr 4d": 0.49, "Ag 4d": 0.041}}, "structure": {"cell": {"a": 9.653, "c": 14.216}, "sites": [["Sr", "3a", 0, 0, 0], ["Sr", "3a", 0, 0, 0.3123], ["Mg", "3a", 0, 0, 0.5678], ["Ag", "3a", 0, 0, 0.7599], ["Ag", "9b", 0.1655, 0.8345, 0.4932], ["Ag", "9b", 0.1667, 0.8333, 0.1461], ["Ag", "9b", 0.1664, 0.8336, 0.8399], ["Ag", "18c", 0.0353, 0.3687, 0.3269]], "relaxed_in": "r²SCAN", "starting_structure": "a calculated one from the Alexandria database"}, "ground_state": {"method": "r²SCAN", "program": "our DFT code", "energy_above_hull_meV_per_atom": 16, "magnetic_order": "none"}, "notes_on_the_results": {"notes": ["Within 1.5 eV of the Fermi level the density of states, per eV and atom and averaged over about 0.1 eV, is highest (0.46) at +0.85 eV. Within 1.5 eV of the Fermi level it is lowest (0.21) at −1.40 eV.", "The rest of the states lies in shells that aren't named, such as most elements' outer s, or in no orbital, as between the atoms. At the Fermi level it is so large that the named shells are a poor description. Most metals' empty p shells aren't projected on, so their neighbours' counts and shares take in part of that weight."]}, "run_times": {"this_property": ["Our DFT code, r²SCAN single point with density of states, 2 runs (19 atoms, 5×5×5 k-mesh, 9×9×9 k-mesh for the density of states): 1.9 to 3.1 min each on 16 vCPUs (Intel Xeon).", "Of these, the runs added for the analysis of the shells (methods run: r²SCAN) used 30 vCPU-minutes.", "Of these, the runs added for the analysis of the Fermi level (methods run: r²SCAN) used 49 vCPU-minutes.", "A calculation may also rest on runs that weren't added for it."]}}